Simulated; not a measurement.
{"formula": "YAu", "space_group": "Pnma", "property": "Bader charges", "method": {"name": "r²SCAN, with Bader's analysis of the density", "program": "our DFT code", "known_error": "In our tests on over 100 crystals, our DFT code's and VASP's mean charges of an element differed by 0.01 e in the median, and by about 0.3 e at most, in perchlorates, where our DFT code's match a calculation with all the electrons."}, "notes": ["A Bader charge is not an oxidation state: in a salt it's usually smaller, and in an alloy it also counts how the atoms share the space.", "Our own script averages the atoms' charges, and gives any maximum of the density on a bond between two like atoms of a non-metal or metalloid to those atoms.", "Electrons between the atoms, as in an electride, count as an atom's unless the density has a maximum there.", "The values leave out spin–orbit coupling."], "values": {"mean_charges_e": {"Y": 1.73, "Au": -1.73}, "mean_basin_volumes_Å3": {"Y": 16.2, "Au": 31.4}}, "structure": {"cell": {"a": 7.189, "b": 4.7, "c": 5.638}, "sites": [["Y", "4c", 0.1872, 0.25, 0.1509], ["Au", "4c", 0.0397, 0.25, 0.6558]], "relaxed_in": "r²SCAN", "starting_structure": "a calculated one from the Alexandria database"}, "ground_state": {"method": "r²SCAN", "program": "our DFT code", "energy_above_hull_meV_per_atom": 10, "magnetic_order": "none"}, "notes_on_the_results": {"notes": ["The remaining notes are on the crystal's structure and ground state.", "The crystal lies 10 meV per atom above another structure of this formula, one from the Materials Project in space group Cmcm."]}, "run_times": {"this_property": ["Our DFT code, r²SCAN single point with Bader charges (8 atoms, 480 k-points): 49 s on 4 vCPUs (Intel Xeon)."]}}